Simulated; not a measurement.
{"formula": "Sr3La4O9", "space_group": "R3", "property": "orbital make-up of the electronic states", "method": {"name": "r²SCAN, with Löwdin's projections of the states", "program": "our DFT code", "known_error": "In our tests on 61 crystals, our DFT code and VASP agreed within 0.05 eV on a centre and 1 point on a share nine times in ten, but another choice of orbitals often changes a share by 10 to 60% of itself, and typically moves a centre by 0.1 eV, or by 0.3 for an early metal's d and 0.7 for a metal's p."}, "notes": ["Our DFT code projects the states on free atoms' orbitals, made orthogonal by Löwdin's method, and our own script averages over energy, so counts and shares are approximate.", "A shell's centre is the mean energy of the middle 80% of its filled states, over all its element's atoms, and its marks are the means around their 10% and 90% points. Its count includes its share of the bonds, so a formally empty shell has one too.", "What a shell has below the lowest energy that is counted, as in the 2s bands of N, O and F, is left out, so its count can be short.", "Energies are from the valence-band top, and states are counted down to −12 eV. A shell may have gaps between its marks, so its centre is a mean and needn't be a level. Weight in a distant band can pull a mark far out, and the centre too.", "The shares of the highest filled and the lowest empty state are means over any states that are degenerate with them. Those within 0.3 eV can differ, since a flatter band nearby can outweigh that state.", "The empty d shell of Sr is projected on for the shares, and not for the counts.", "The d shells of Sr and La are wide enough to take in part of the neighbours' states, so their weight in the filled states can be too high.", "The f shell of La is empty in the free atom, so its count is mixed in from other states, and its weight in the filled states depends much on the projection.", "r²SCAN puts the empty f levels of La too low, so their share of the lowest empty states can be too high.", "The remaining notes are on the crystal's structure and ground state.", "The gap in r²SCAN is typically 20 to 30% too narrow, by our tests."], "caution": "Some of these results are doubtful; see the notes after them.", "structure": {"cell": {"a": 6.197, "c": 26.864}, "sites": [["Sr", "3a", 0, 0, 0], ["Sr", "3a", 0, 0, 0.1804], ["Sr", "3a", 0, 0, 0.5676], ["La", "3a", 0, 0, 0.3085], ["La", "3a", 0, 0, 0.4365], ["La", "3a", 0, 0, 0.7412], ["La", "3a", 0, 0, 0.8727], ["O", "9b", 0.0002, 0.6186, 0.1522], ["O", "9b", 0.0206, 0.6443, 0.0376], ["O", "9b", 0.0496, 0.3376, 0.9239]], "relaxed_in": "r²SCAN", "starting_structure": "a calculated one from the Alexandria database"}, "values": {"filled_shells": {"La 5d": {"electrons_per_atom": 1.3, "centre_eV": -1.78, "lower_mark_eV": -2.4, "upper_mark_eV": -0.9}, "La 4f": {"electrons_per_atom": 0.2, "centre_eV": -0.97, "lower_mark_eV": -1.9, "upper_mark_eV": -0.2}, "O 2p": {"electrons_per_atom": 4.9, "centre_eV": -1.23, "lower_mark_eV": -2.2, "upper_mark_eV": -0.4}}, "shares_within_0.3_eV_of_the_valence_band_top_percent": {"O 2p": 85, "La 4f": 4, "La 5d": 2, "Sr 4d": 2, "the rest": 8}, "shares_within_0.3_eV_of_the_conduction_band_bottom_percent": {"La 4f": 21, "La 5d": 10, "Sr 4d": 6, "O 2p": 5, "the rest": 58}, "shares_of_the_highest_filled_state_percent": {"O 2p": 88, "La 4f": 4, "the rest": 8}, "shares_of_the_lowest_empty_state_percent": {"La 4f": 16, "La 5d": 6, "Sr 4d": 6, "O 2p": 3, "the rest": 69}}, "ground_state": {"method": "r²SCAN", "program": "our DFT code", "energy_above_hull_meV_per_atom": 113, "magnetic_order": "none"}, "notes_on_the_results": {"notes": ["The rest of the states lies in shells that aren't named, such as most elements' outer s, or in no orbital, as between the atoms. At the conduction-band bottom it is so large that the named shells are a poor description. Most metals' empty p shells aren't projected on, so their neighbours' counts and shares take in part of that weight.", "The remaining notes are on the crystal's structure and ground state.", "Another structure of this formula, one from the Materials Project in space group Cc, lies 74 meV per atom below the crystal."]}, "run_times": {"this_property": ["Our DFT code, r²SCAN single point with density of states, 2 runs (16 atoms, 5×5×5 k-mesh, 11×11×11 k-mesh for the density of states): 81 s to 3.0 min each on 16 vCPUs (AMD EPYC).", "Of these, the runs added for the analysis of the shells (methods run: r²SCAN) used 48 vCPU-minutes.", "Of these, the runs added for the analysis of the band edges (methods run: r²SCAN) used 22 vCPU-minutes.", "A calculation may also rest on runs that weren't added for it."]}}